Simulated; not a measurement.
{"formula": "Lu15ScO24", "space_group": "C2", "property": "piezoelectric response", "method": {"name": "r²SCAN, from the Berry phases and stresses of strained cells, the Born charges and the vibrations at Γ, at 0 K", "program": "dft", "known_error": "In our tests of r²SCAN on three crystals like wurtzite, d₃₃ was 2 to 20% from the measured one, and a soft crystal's coefficients, or those whose electrons' and atoms' parts largely cancel, can be much further off."}, "notes": ["The coefficients are the independent ones of one domain, in Voigt's notation, with x along a and y in the plane of a and b. e is for a held strain, and d for a free crystal. Both change sign in the inverted crystal.", "The remaining notes are on the crystal's structure and ground state.", "The gap in r²SCAN is typically 20 to 30% too narrow, by our tests."], "caution": "Some of these results are doubtful; see the notes after them.", "values": {"largest_longitudinal_e_C_per_m2": 0.06, "largest_longitudinal_d_pC_per_N": 0.2, "largest_shear_d_pC_per_N": 0.4, "size_of_hydrostatic_d_pC_per_N": 0.2, "largest_longitudinal_g_mV_m_per_N": 2.1, "largest_thickness_coupling_k2_percent": 0.0, "largest_shear_thickness_coupling_k2_percent": 0.0, "largest_clamped_film_e31f_C_per_m2": 0.04, "largest_harvesting_figure_GPa": 0.01, "e_C_per_m2": {"e14": -0.02, "e16": 0.0, "e21": -0.03, "e22": -0.04, "e23": -0.06, "e25": 0.0, "e34": -0.03, "e36": 0.0}, "d_pC_per_N": {"d14": -0.3, "d16": 0.0, "d21": 0.0, "d22": -0.1, "d23": -0.2, "d25": 0.0, "d34": -0.4, "d36": 0.0}, "elastic_constants_GPa": {"C11": 269, "C12": 121, "C13": 103, "C22": 249, "C23": 122, "C33": 270, "C44": 85.9, "C55": 64.4, "C66": 81.0, "C15": 0.1, "C25": -0.1, "C35": -0.3, "C46": -0.2}}, "structure": {"cell": {"a": 14.585, "b": 10.322, "c": 10.327, "beta": 134.9}, "sites": [["Lu", "2a", 0, -0.0006, 0], ["Lu", "2a", 0, 0.5, 0], ["Lu", "2b", 0, 0.0658, 0.5], ["Lu", "4c", 0.0004, 0.7814, 0.7491], ["Lu", "4c", 0.0014, 0.2846, 0.75], ["Lu", "4c", 0.2157, 0.5337, 0.4672], ["Lu", "4c", 0.2178, 0.0324, 0.9685], ["Lu", "4c", 0.2488, 0.2844, 0.7155], ["Lu", "4c", 0.249, 0.7815, 0.781], ["Sc", "2b", 0, 0.5666, 0.5], ["O", "4c", 0.0938, 0.4173, 0.4893], ["O", "4c", 0.0978, 0.1533, 0.9892], ["O", "4c", 0.0979, 0.6531, 0.2063], ["O", "4c", 0.0978, 0.9123, 0.706], ["O", "4c", 0.1269, 0.6364, 0.7748], ["O", "4c", 0.1298, 0.1429, 0.4767], ["O", "4c", 0.1302, 0.4245, 0.9788], ["O", "4c", 0.1303, 0.9246, 0.2834], ["O", "4c", 0.1376, 0.6837, 0.5202], ["O", "4c", 0.1416, 0.8794, 0.0211], ["O", "4c", 0.1427, 0.1847, 0.7629], ["O", "4c", 0.1426, 0.3797, 0.2645]], "relaxed_in": "r²SCAN", "starting_structure": "a guess, made by putting other elements into another crystal's structure, and relaxing or resizing it with learned potentials"}, "ground_state": {"method": "r²SCAN", "program": "dft", "energy_above_hull_meV_per_atom": 4, "magnetic_order": "none"}, "notes_on_the_results": {"notes": ["The longitudinal e is largest in size along (x, y, z) = (0.21, 0.68, 0.70), at −0.06 C/m². Of that, 0.00 comes from the electrons with the atoms held, and −0.06 from the atoms' shifts, to which the vibration at 336 cm⁻¹ (96% O, by kinetic energy) gives −0.05.", "A plate's most nearly longitudinal thickness vibration has a coupling k² of under 0.1%, however the plate is cut. A shear thickness vibration's k² is under 0.1% in any cut.", "In a film that its substrate holds in the plane, the transverse coefficient e₃₁,f, which is the charge on its faces for a stretch in the plane, is up to 0.04 C/m² in size, with the film's normal along b. The harvesting figure e₃₁,f²/ε is under 0.1 GPa.", "In size, the largest longitudinal d is 0.2 pC/N, along (x, y, z) = (0.23, 0.61, 0.76). The largest voltage coefficient g of a plate with electrodes on its faces, which is d over the free crystal's permittivity, both along its normal, is 2.1 mV m/N, along (x, y, z) = (0.23, 0.61, 0.76). The largest shear coefficient of any cut is 0.4 pC/N in size, with the field along (x, y, z) = (0.37, 0.00, 0.93), and the shear in a plane that contains the field. The hydrostatic coefficient, which is the polarisation that an equal pressure on all sides gives, is 0.2 pC/N in size. For a field along the polar axis, in whichever sense gives the larger result, the least of the three principal strain coefficients is 0.0 pC/N. That is no further from zero than its error of 0.8 pC/N, so its sign isn't settled.", "No total e here reaches 0.1 C/m², and two programs' values can differ by 0.02 C/m², so e and the figures that follow from it are rough."]}, "run_times": {"this_property": ["r²SCAN DFPT Γ-point phonons, permittivity and Born charges with their ground state (40 atoms, 24 k-points, further k-points of its own for the field's response): 13 min on 16 vCPUs (Intel Xeon).", "r²SCAN single point with Berry-phase polarisation, 9 runs (40 atoms, 3×3×3 k-mesh): 22 to 78 s each on 16 vCPUs (Intel Xeon), summing to 7.3 min.", "Together these used 5.3 vCPU-hours."]}}